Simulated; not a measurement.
{"formula": "YCo6Zn6", "space_group": "Immm", "property": "relaxed structure and formation energy", "method": {"name": "r²SCAN", "program": "dft", "known_error": "On magnetic metals in our tests, it missed measured formation enthalpies by 0.08 eV per atom and volumes by 2% on average. Its competing phases and elements may have used any of our builds. Put on one zero, their energies agreed within 0.13 meV per atom in nine of ten, but about one magnetic run in fifty ended in another state."}, "notes": ["A learned potential took the relaxation's first steps, and DFT finished it. No distortion of lower symmetry was looked for, except any that an order of spins or orbitals brings, so the crystal may be unstable against one.", "The hull is built from a list of measured and predicted phases of these elements, in the same method. Most of those were relaxed by a learned potential and then loosely by DFT, which in a few left the potential's cell as it was.", "In our tests the cohesive energies of 22 transition metals missed by 0.4 eV per atom on average, and a compound carries its elements' errors in proportion.", "The states at the Fermi level are averaged over about 0.1 eV.", "A label such as Co1 counts that element's sites, in the structure's order.", "The formation energy is relative to hcp Y (ferromagnetic in r²SCAN, unlike the real metal; the moments lower that metal by about 40 meV per Y atom), ferromagnetic fcc Co (lower in r²SCAN than its usual form) and hcp Zn.", "Our list of phases has no other structure of this formula, so none was compared.", "r²SCAN puts the magnetic metals Cr, Fe and Co too low in energy beside many of their compounds, so one that has been made can seem unstable, most of all where that element is among its competing phases. In our tests, the formation energies of CoSb, Co₂P, Zr₂Co, HfCo₂, FeGe, FeSi and Cr₃Si lay about 0.1 to 0.2 eV per atom above measured ones, but those of Pt's alloys with Cr or Fe (CrPt₃, FePt, FePt₃ and Fe₃Pt) lay about as far below.", "r²SCAN can give a metal moments that are too large, or that the real one lacks, and can choose the wrong order."], "structure": {"cell": {"a": 4.86, "b": 8.466, "c": 8.541}, "sites": [["Y", "2a", 0, 0, 0], ["Co", "4j", 0.5, 0, 0.2385], ["Co", "8k", 0.25, 0.25, 0.25], ["Zn", "4g", 0, 0.35, 0], ["Zn", "4h", 0, 0.2963, 0.5], ["Zn", "4i", 0, 0, 0.3365]], "relaxed_in": "r²SCAN", "before_relaxation": {"source": "a calculated one from the Alexandria database", "space_group": "Immm", "cell": {"a": 4.907, "b": 8.52, "c": 8.551}, "sites": [["Y", "2a", 0, 0, 0], ["Co", "4j", 0.5, 0, 0.2352], ["Co", "8k", 0.25, 0.25, 0.25], ["Zn", "4g", 0, 0.3498, 0], ["Zn", "4h", 0, 0.2986, 0.5], ["Zn", "4i", 0, 0, 0.3386]]}}, "values": {"formation_energy_eV_per_atom": -0.151, "energy_above_hull_meV_per_atom": 22, "cohesive_energy_eV_per_atom": 3.33, "band_gap_eV": 0.0, "states_at_fermi_level_per_eV_per_atom": 0.3, "unenhanced_sommerfeld_coefficient_mJ_per_K2_per_mol_of_atoms": 0.71, "density_g_per_cm3": 7.89, "volume_Å3_per_atom": 13.52, "magnetic_order": "ferromagnetic", "kind_of_order_is_decided_in_this_method": true, "net_moment_μB_per_formula_unit": 8.69, "dimensions_of_bonding": 3, "is_polar": false, "nearest_neighbours_Å": {"Co–Co": 2.43, "Co–Zn": 2.49, "Zn–Zn": 2.54, "Y–Zn": 2.87}, "neighbours": {"Y": "8 Zn (2 at 2.87, 2 at 2.96 and 4 at 2.98 Å) and 12 Co (4 at 3.17 and 8 at 3.24 Å)", "Co1": "4 Co at 2.44 Å, 6 Zn (4 at 2.57 and 2 at 2.67 Å) and 2 Y at 3.17 Å [distorted icosahedron]", "Co2": "4 Co (2 at 2.43 and 2 at 2.44 Å), 6 Zn (2 at 2.49, 2 at 2.55 and 2 at 2.60 Å) and 2 Y at 3.24 Å [icosahedron]", "Zn1": "7 Zn (1 at 2.54, 2 at 2.73 and 4 at 3.08 Å), 6 Co (2 at 2.57 and 4 at 2.60 Å) and 1 Y at 2.96 Å", "Zn2": "6 Co (4 at 2.49 and 2 at 2.67 Å), 4 Zn (2 at 2.73 and 2 at 2.87 Å) and 2 Y at 2.98 Å [distorted icosahedron]", "Zn3": "6 Co (4 at 2.55 and 2 at 2.57 Å), 7 Zn (1 at 2.79, 2 at 2.87 and 4 at 3.08 Å) and 1 Y at 2.87 Å"}, "lowest_mixture_of_other_formulas": [{"formula": "Co", "share_of_atoms": 0.462}, {"formula": "Y3Zn22", "space_group": "I4_1/amd", "share_of_atoms": 0.275, "formation_energy_eV_per_atom": -0.3, "structure_is_by_analogy": true}, {"formula": "YZn5", "space_group": "P6/mmm", "share_of_atoms": 0.264, "formation_energy_eV_per_atom": -0.345, "structure_is_from": "the Materials Project"}], "energy_above_that_mixture_meV_per_atom": 22}, "run_times": {"relaxation_and_ground_state": ["The learned potential PET-OMat, first guess at the structure, which DFT may not use (13 atoms): 8 s on 4 vCPUs (Intel Xeon).", "r²SCAN single point, 2 runs (13 atoms): 12 s (256 k-points, light settings) and 14 s (48 k-points, spin-polarised) on 4 vCPUs (AMD EPYC).", "r²SCAN single point, 17 runs (spin-polarised): from 9 s (13 atoms, 256 k-points, light settings) to 2.0 min (52 atoms, 150 k-points) on 16 vCPUs (AMD EPYC), summing to 8.7 min.", "r²SCAN relaxation, 6 runs (spin-polarised): from 18 s (13 atoms, 256 k-points, 5 steps) to 91 s (52 atoms, 64 k-points, 5 steps) on 16 vCPUs (AMD EPYC), summing to 4.7 min.", "r²SCAN single point with band energies (13 atoms, 600 k-points, bands at 228 k-points, spin-polarised): 36 s on 16 vCPUs (AMD EPYC).", "Together these used 3.8 vCPU-hours."]}}